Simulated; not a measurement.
{"material": "amorphous SiO₂/largely crystalline HfO₂ with an oxide layer of W, at 3.6×10¹⁴ cations/cm²", "family": "thinner and thicker dipole layers between amorphous silica and largely crystalline hafnia", "design": {"dopant": "W", "codopant": null, "share": 50, "cations": 4}, "added_cations_1e14_per_cm2": {"W": 3.63}, "method": "Learned potentials made this structure. NEP89 quenched the two films, and PET-MAD relaxed them, and then, with every mass set to 25 u, melted the middle of the stack at 5000 K, held it at 3200 K for 4.5 ps, cooled it to 1400 K in 9 ps and then to 100 K, and relaxed it. r²SCAN at 500 eV (PAW, Γ point, dipole correction) then relaxed it for up to 12 steps, towards 0.12 eV/Å. Atoms tagged 0 stayed where the potentials put them, and those tagged 2 moved as one body. The undoped stacks' and crystalline oxides' values were calculated beforehand in the DFT code, with the same PAW files. A threshold shift is the vacuum step of a blank, which is the same stack with a layer of HfO₂, less this stack's. The blank's layer has as many cations as this one. What HSE06 adds to the blank is taken from a blank with eight. No cell was tested for whether bonds still join the silica to the hafnia.", "check_against_measurements": "At this dose the method failed its check. With La, Al and Y, mean shifts from the blank were 0.165 V off, where predicting no shift gives 0.166, though the three came out in the measured order. From the stack with no layer, which wasn't the check's zero, they were 0.05 V off. The measured values were interpolated or scaled from other doses, and the other elements and quantities are unchecked at this one. No measured shift was compared for W.", "limits": "There is no silicon channel, gate metal or fixed charge, and the layer was put at the interface by hand. The potentials have no explicit long-range electrostatics. PET-MAD's energies favour large dipoles more than r²SCAN's do, so it probably exaggerates differences between layers. The slab's free faces can set its gap. The melt's height is fixed by an assumed volume for each oxide, which the added thickness mostly repeats.", "note": "This is one small glass. Its step scatters from glass to glass by 0.6 to 1.2 V, depending on the layer, so only the mean of many is a prediction. A state's shares are as the DFT code divides it among the atoms, and another division would give other shares.", "zero_of_the_shifts": "The blank only adds HfO₂ to HfO₂, which should shift nothing, yet its vacuum step lies 0.21 ± 0.05 V from that of the stack with no layer, for an unknown cause. So the zero of these shifts is unsure by about that much, and those from the blank were mostly more negative than the measured ones. This layer's mean shift is negative from the blank and positive from the stack with no layer, so the calculation doesn't show which way it moves a threshold.", "threshold_shift_of_all_cells_V": {"mean": -0.189, "standard_error": 0.075, "cells": 126, "mean_from_the_stack_with_no_layer": 0.023}, "r2SCAN": {"vacuum_step_hafnia_less_silica_eV": 0.131, "slab_gap_eV": 2.254, "highest_filled_state_shares": {"O": 0.96, "Si": 0.0, "Hf": 0.04, "W": 0.0}, "lowest_empty_state_shares": {"O": 0.38, "Si": 0.01, "Hf": 0.08, "W": 0.53}, "threshold_shift_V": -0.795, "largest_force_left_eV_per_angstrom": 0.093, "dopants": {"W": {"effective_coordination_number": 4.91, "oxygen_bond_angstrom": 1.86, "share_of_its_oxygens_on_Si": 0.11, "share_of_its_oxygens_on_Hf": 0.74}}, "Si_O_Si_bridges": 46, "oxygens_on_one_Si": 4, "O_O_bonds": 0}, "structure_from_the_learned_potentials": {"cell_angstrom": [10.5, 10.5, 29.0], "elements": "O Si Si O Si Si O O O O O O O O Si Si O Si O O Si O Si O O O O O O O O O Si Si Si Si O Si O O O O O O O O O Si Si Si O O Si O Si Si Si O O Si O Si O O O O O O O O Si O O O O Hf O Hf Hf O O Hf O O Hf O O O O O O O O O Hf O O O O Hf Hf O Hf Hf Hf O O Hf O Hf O O Hf Hf Hf O Hf O Hf Hf O Hf O O O O O O O O O O O O Hf O O Hf O O Hf Hf O O O O O W W O O O O O O W O W O O", "tags": "0011110101001001111010101000011110000011100111111000010001011110000010012121122121112112222211121212122112222122222112121111111221211112222112121111111111111111", "positions_angstrom": [[3.792, 8.636, 7.871], [7.759, 6.128, 6.138], [9.874, 1.136, 9.636], [4.765, 1.188, 12.639], [0.129, 8.671, 9.176], [2.187, 9.526, 11.242], [2.529, 9.743, 5.942], [3.963, 5.126, 10.037], [0.84, 8.974, 7.745], [9.709, 7.334, 9.238], [9.82, 1.981, 8.273], [0.315, 0.647, 6.253], [1.26, 8.565, 10.333], [5.934, 2.507, 5.847], [5.158, 8.145, 8.612], [5.992, 0.326, 12.077], [8.046, 3.376, 12.062], [3.17, 1.258, 9.283], [2.643, 3.884, 14.815], [5.305, 6.587, 8.23], [0.86, 1.38, 12.192], [7.894, 6.068, 7.749], [5.462, 5.319, 12.502], [7.062, 10.428, 5.801], [6.49, 3.063, 9.898], [6.581, 5.103, 5.689], [7.075, 1.338, 7.999], [5.059, 8.904, 5.564], [7.426, 7.683, 5.729], [5.071, 8.25, 10.195], [3.22, 8.636, 12.063], [6.12, 0.513, 10.468], [7.465, 4.093, 10.71], [0.003, 4.905, 6.276], [1.467, 10.311, 7.026], [2.9, 5.617, 6.071], [6.392, 8.9, 7.869], [5.436, 4.038, 6.155], [4.311, 4.059, 12.322], [4.758, 6.746, 12.413], [8.598, 1.475, 10.545], [0.161, 3.307, 6.123], [8.515, 2.015, 5.95], [6.508, 5.26, 11.287], [1.317, 10.345, 12.33], [0.634, 1.617, 10.575], [3.051, 2.689, 10.126], [8.473, 1.813, 12.127], [6.105, 1.595, 9.259], [7.073, 1.446, 6.381], [10.377, 5.223, 7.875], [4.625, 1.343, 8.579], [3.629, 8.592, 6.235], [8.655, 4.843, 9.891], [6.535, 8.962, 6.23], [9.963, 1.967, 6.653], [4.356, 5.309, 8.494], [1.895, 4.67, 11.663], [9.2, 5.596, 5.555], [3.26, 4.034, 10.982], [3.06, 0.068, 10.36], [4.74, 8.217, 11.774], [9.788, 10.033, 9.449], [1.372, 5.433, 5.603], [4.016, 4.548, 5.484], [2.956, 5.472, 7.696], [5.168, 4.098, 7.77], [2.117, 0.875, 8.1], [9.89, 1.567, 12.881], [3.246, 7.139, 5.663], [9.157, 5.873, 8.728], [5.784, 9.255, 12.44], [4.257, 7.319, 23.516], [0.924, 1.884, 16.034], [0.76, 10.133, 23.472], [7.344, 7.443, 18.264], [4.208, 8.937, 19.76], [0.759, 3.513, 21.982], [4.26, 8.765, 21.994], [0.224, 4.763, 16.299], [6.012, 4.928, 21.5], [2.317, 2.654, 19.297], [2.744, 1.279, 17.892], [0.945, 9.882, 15.169], [4.259, 3.512, 21.984], [3.326, 0.805, 15.208], [3.199, 6.408, 18.316], [6.011, 10.178, 21.51], [0.758, 4.879, 23.457], [7.757, 10.132, 23.471], [7.761, 4.88, 23.457], [2.51, 4.927, 21.501], [7.759, 3.554, 19.877], [0.838, 8.772, 19.765], [2.569, 8.24, 18.825], [7.757, 2.075, 23.512], [1.957, 2.375, 12.877], [7.757, 7.32, 23.515], [7.874, 3.6, 15.412], [6.008, 6.175, 23.087], [2.364, 5.46, 16.516], [4.257, 2.073, 23.515], [0.759, 8.766, 21.997], [9.81, 3.01, 15.877], [5.995, 9.925, 19.322], [2.51, 2.398, 21.699], [9.509, 7.652, 21.705], [7.759, 8.766, 21.996], [9.508, 10.179, 21.515], [7.251, 2.282, 18.463], [6.008, 7.652, 21.704], [2.508, 10.179, 21.512], [9.508, 6.173, 23.087], [9.507, 0.931, 23.096], [2.509, 6.174, 23.087], [8.194, 0.606, 18.942], [9.478, 4.455, 19.354], [0.759, 2.075, 23.511], [10.051, 10.404, 19.419], [6.008, 0.927, 23.094], [4.563, 5.346, 16.337], [9.803, 6.635, 16.472], [9.154, 3.079, 17.77], [2.735, 9.316, 17.177], [0.788, 3.885, 19.808], [0.786, 1.308, 19.703], [9.142, 6.112, 18.374], [9.508, 2.4, 21.701], [4.263, 10.131, 23.468], [6.136, 5.258, 13.948], [4.26, 4.878, 23.457], [6.048, 6.167, 18.951], [1.144, 7.067, 16.97], [0.288, 10.306, 17.47], [4.659, 4.926, 18.48], [9.51, 4.927, 21.499], [6.007, 2.399, 21.7], [7.758, 3.514, 21.982], [2.51, 7.653, 21.704], [4.128, 3.48, 19.816], [3.913, 2.287, 14.002], [2.509, 0.93, 23.094], [7.636, 8.662, 19.854], [0.759, 7.319, 23.516], [7.406, 6.053, 16.319], [6.165, 8.864, 17.679], [1.598, 6.08, 14.222], [2.085, 0.412, 16.462], [9.806, 9.616, 15.935], [2.61, 3.97, 17.74], [8.876, 0.568, 15.576], [6.166, 3.78, 17.469], [5.329, 3.084, 15.004], [9.541, 8.049, 14.972], [5.627, 1.234, 18.698], [1.49, 4.48, 13.506], [10.356, 3.955, 13.86], [6.36, 4.604, 15.717], [7.364, 0.856, 12.778], [9.068, 8.469, 17.332]]}, "structure_after_r2SCAN": {"cell_angstrom": [10.5, 10.5, 29.0], "elements": "O Si Si O Si Si O O O O O O O O Si Si O Si O O Si O Si O O O O O O O O O Si Si Si Si O Si O O O O O O O O O Si Si Si O O Si O Si Si Si O O Si O Si O O O O O O O O Si O O O O Hf O Hf Hf O O Hf O O Hf O O O O O O O O O Hf O O O O Hf Hf O Hf Hf Hf O O Hf O Hf O O Hf Hf Hf O Hf O Hf Hf O Hf O O O O O O O O O O O O Hf O O Hf O O Hf Hf O O O O O W W O O O O O O W O W O O", "tags": "0011110101001001111010101000011110000011100111111000010001011110000010012121122121112112222211121212122112222122222112121111111221211112222112121111111111111111", "positions_angstrom": [[3.792, 8.636, 7.871], [7.759, 6.128, 6.138], [9.85, 1.12, 9.632], [4.669, 1.135, 12.562], [0.126, 8.664, 9.171], [2.188, 9.485, 11.23], [2.529, 9.743, 5.942], [3.947, 5.12, 10.025], [0.84, 8.974, 7.745], [9.696, 7.336, 9.225], [9.82, 1.981, 8.273], [0.315, 0.647, 6.253], [1.26, 8.532, 10.313], [5.934, 2.507, 5.847], [5.158, 8.145, 8.612], [5.942, 0.308, 12.056], [8.08, 3.359, 12.037], [3.17, 1.244, 9.288], [2.634, 3.838, 14.729], [5.305, 6.587, 8.23], [0.81, 1.316, 12.184], [7.894, 6.068, 7.749], [5.434, 5.251, 12.525], [7.062, 10.428, 5.801], [6.491, 3.051, 9.9], [6.581, 5.103, 5.689], [7.075, 1.338, 7.999], [5.059, 8.904, 5.564], [7.426, 7.683, 5.729], [5.076, 8.219, 10.196], [3.222, 8.588, 12.04], [6.108, 0.482, 10.446], [7.463, 4.088, 10.716], [0.003, 4.905, 6.276], [1.467, 10.311, 7.026], [2.9, 5.617, 6.071], [6.392, 8.9, 7.869], [5.436, 4.038, 6.155], [4.276, 4.03, 12.284], [4.797, 6.717, 12.45], [8.568, 1.427, 10.538], [0.161, 3.307, 6.123], [8.515, 2.015, 5.95], [6.494, 5.225, 11.313], [1.288, 10.287, 12.303], [0.601, 1.589, 10.575], [3.037, 2.67, 10.111], [8.436, 1.784, 12.118], [6.103, 1.586, 9.263], [7.073, 1.446, 6.381], [10.377, 5.223, 7.875], [4.625, 1.343, 8.579], [3.629, 8.592, 6.235], [8.644, 4.849, 9.886], [6.535, 8.962, 6.23], [9.963, 1.967, 6.653], [4.356, 5.309, 8.494], [1.854, 4.621, 11.607], [9.2, 5.596, 5.555], [3.241, 4.021, 10.963], [3.05, 0.035, 10.342], [4.751, 8.173, 11.784], [9.779, 10.021, 9.425], [1.372, 5.433, 5.603], [4.016, 4.548, 5.484], [2.956, 5.472, 7.696], [5.168, 4.098, 7.77], [2.117, 0.875, 8.1], [9.838, 1.477, 12.881], [3.246, 7.139, 5.663], [9.157, 5.873, 8.728], [5.781, 9.236, 12.43], [4.111, 6.774, 23.415], [0.833, 1.539, 15.842], [0.614, 9.589, 23.37], [7.306, 7.034, 18.166], [4.06, 8.492, 19.647], [0.613, 2.969, 21.88], [4.114, 8.22, 21.893], [0.269, 4.458, 16.257], [5.865, 4.384, 21.398], [2.21, 2.213, 19.248], [2.613, 0.935, 17.753], [0.851, 9.535, 15.036], [4.112, 2.968, 21.882], [3.259, 0.5, 15.093], [3.265, 5.967, 18.391], [5.865, 9.634, 21.408], [0.612, 4.334, 23.355], [7.611, 9.588, 23.369], [7.615, 4.335, 23.355], [2.363, 4.382, 21.399], [7.66, 2.97, 19.754], [0.724, 8.267, 19.648], [2.436, 7.784, 18.688], [7.61, 1.53, 23.411], [1.904, 2.305, 12.855], [7.61, 6.775, 23.414], [7.83, 3.243, 15.262], [5.862, 5.63, 22.985], [2.469, 5.076, 16.597], [4.111, 1.528, 23.413], [0.613, 8.222, 21.895], [9.823, 2.767, 15.748], [5.833, 9.445, 19.232], [2.364, 1.854, 21.598], [9.363, 7.108, 21.603], [7.613, 8.221, 21.894], [9.362, 9.634, 21.413], [7.217, 1.759, 18.274], [5.862, 7.107, 21.602], [2.362, 9.635, 21.411], [9.362, 5.629, 22.985], [9.361, 0.387, 22.994], [2.362, 5.63, 22.985], [8.18, 0.139, 18.78], [9.337, 3.99, 19.278], [0.613, 1.53, 23.41], [9.973, 9.914, 19.333], [5.862, 0.383, 22.992], [4.585, 5.012, 16.402], [9.877, 6.276, 16.549], [9.094, 2.71, 17.601], [2.674, 8.971, 17.056], [0.633, 3.383, 19.691], [0.717, 0.806, 19.624], [9.141, 5.712, 18.365], [9.362, 1.855, 21.6], [4.117, 9.586, 23.367], [6.078, 5.068, 13.97], [4.114, 4.334, 23.355], [6.174, 5.674, 18.959], [1.225, 6.716, 17.074], [0.233, 9.97, 17.352], [4.73, 4.49, 18.55], [9.364, 4.382, 21.398], [5.861, 1.855, 21.599], [7.612, 2.97, 21.881], [2.363, 7.108, 21.603], [4.053, 2.974, 19.738], [3.769, 2.079, 14.007], [2.363, 0.385, 22.993], [7.498, 8.225, 19.767], [0.613, 6.775, 23.414], [7.419, 5.677, 16.31], [6.042, 8.372, 17.591], [1.451, 6.057, 14.09], [2.003, 0.031, 16.339], [9.741, 9.221, 15.862], [2.566, 3.55, 17.708], [8.675, 0.043, 15.467], [6.163, 3.379, 17.392], [5.242, 2.824, 14.953], [9.5, 7.604, 15.0], [5.573, 0.759, 18.559], [1.437, 4.451, 13.454], [10.319, 3.864, 13.796], [6.356, 4.259, 15.68], [7.284, 0.883, 12.766], [9.099, 8.114, 17.367]]}, "run_times": ["melt and quench of 2 cells with the learned potential PET-MAD, 64 runs (160 atoms): 2,167 to 4,503 s each on 4 vCPUs (AMD EPYC, Intel Xeon).", "r²SCAN relaxation, 128 runs (160 atoms): 120 to 863 s each on 16 vCPUs (AMD EPYC, Intel Xeon).", "HSE06 single point, 4 runs (160 atoms): 440 to 1,287 s each on 16 vCPUs (AMD EPYC, Intel Xeon)."]}